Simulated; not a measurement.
{"formula": "CaV2O6", "space_group": "C2/m", "property": "lattice thermal conductivity", "of": {"temperature_K": 300}, "method": {"name": "the phonons' Boltzmann equation with three-phonon, four-phonon and isotope scattering, and wave-like tunnelling between branches, on forces from r²SCAN", "program": "The DFT code, phono3py 4.13 and FourPhonon 1.3, with our own scripts for the force constants", "known_error": "In our test of r²SCAN near 300 K on 44 crystals that are bonded in three dimensions, it lay typically 13% above single crystals' measured values and 50% above polycrystals', and one in ten was off by a factor of 2."}, "notes": ["The crystal is taken as perfectly ordered, and any mixing of its elements on one kind of site, as in a solid solution, would usually lower the conductivity, and greatly if their masses differ widely.", "The conductivity is a mean over directions, for the perfect lattice as it is at 0 K, whether or not that survives to this temperature.", "The force constants were fitted to the forces in 158 randomly displaced supercells, with Born charges found by perturbation theory with r²SCAN.", "The strongest bonds set the cubic forces' share, which says little of a loosely held atom.", "The carriers' medians are weighted by the heat that each mode carries, and that of the free path needn't be the product of the other two. These medians follow whichever modes still carry the heat, so more scattering can raise them.", "The carriers' speed along a direction is only its part that way, and the figures that name no direction are of the mean.", "Branches are counted from the lowest at each wavevector.", "The phonons' mesh has 1,050 wavevectors, and a listed mode's share of the heat is that of all its equivalent wavevectors together. The modes nearest Γ also stand for the longer waves that the mesh misses, so their shares, and those of the lowest frequencies, depend on the mesh. The four-phonon rates are sampled at random, so the lifetime and share of a mode that is scattered mostly that way can be far off.", "Tunnelling between branches is in the conductivity, and is left out of the shares of the heat and of the medians.", "The grains' walls are taken to scatter every phonon. The values by axis within one grain have the bulk crystal's tunnelling.", "An element's sites are numbered in the order in which the structure lists them.", "Wavevectors q are in the reciprocal axes of the conventional cell.", "The remaining notes are on the crystal's structure and ground state.", "A crystal with this formula and space group has been made, but this one began from another, predicted structure, and needn't have the same arrangement of atoms.", "In our tests on thirteen oxides of pentavalent V, the gap in r²SCAN was from 13% narrower than the measured one to 30% wider, and more often wider."], "caution": "The crystal's structure or ground state is in some doubt; see the notes after the results.", "structure": {"cell": {"a": 10.111, "b": 3.636, "c": 7.131, "beta": 103.51}, "sites": [["Ca", "2a", 0, 0, 0], ["V", "4i", 0.2362, 0, 0.6712], ["O", "4i", 0.0901, 0, 0.7282], ["O", "4i", 0.246, 0, 0.3964], ["O", "4i", 0.36, 0, 0.874]], "relaxed_in": "r²SCAN", "starting_structure": "a calculated one from the Alexandria database"}, "values": {"conductivity_W_per_m_K": 4.1, "conductivity_by_axis_W_per_m_K": {"a": 2.1, "b": 6.8, "c": 3.6}, "principal_conductivities_W_per_m_K": [1.9, 3.6, 6.8], "isotopically_pure_conductivity_W_per_m_K": 4.1, "conductivity_in_100_nm_grains_W_per_m_K": 3.4, "conductivity_by_axis_within_one_100_nm_grain_W_per_m_K": {"a": 1.8, "b": 6.0, "c": 2.7}, "frequency_below_which_heat_is_carried_in_100_nm_grains_cm-1": {"50%": 102, "90%": 515}, "percent_of_heat_by_the_lowest_three_branches_in_100_nm_grains": 51, "lattice_thermal_diffusivity_mm2_per_s": 1.9, "isochoric_heat_capacity_MJ_per_m3_K": 2.13, "heat_carriers": {"median_free_path_nm": 6.9, "median_speed_km_per_s": 3.3, "median_lifetime_ps": 2.3, "percent_of_heat_capacity_that_carries_half_the_heat": 2.8}, "heat_carriers_along_the_best_direction": {"median_speed_km_per_s": 3.2, "median_lifetime_ps": 1.3, "percent_of_heat_capacity_that_carries_half_the_heat": 3.3}, "heat_carriers_along_the_worst_direction": {"median_speed_km_per_s": 1.8, "median_lifetime_ps": 2.7, "percent_of_heat_capacity_that_carries_half_the_heat": 0.94}, "frequency_below_which_heat_is_carried_cm-1": {"50%": 78, "90%": 383}, "percent_of_heat_by_frequency_cm-1": {"0 to 100": 58, "100 to 200": 15, "200 to 300": 11, "300 to 400": 6, "400 to 500": 0, "500 to 600": 3, "600 to 700": 3, "over 700": 3}, "percent_of_heat_by_branch": {"1": 17, "2": 26, "3": 16, "4": 4, "5": 3, "6": 3, "7 to 27": 32}, "modes_that_carry_the_most_heat": [{"branch": 2, "at": "q = (1/5, 0, 0)", "equivalent_wavevectors": 2, "frequency_cm-1": 21, "speed_km_per_s": 4.1, "lifetime_ps": 45, "percent_of_heat": 2.4}, {"branch": 2, "at": "q = (0, 0, 1/7)", "equivalent_wavevectors": 2, "frequency_cm-1": 31, "speed_km_per_s": 4.5, "lifetime_ps": 30, "percent_of_heat": 2.0}, {"branch": 2, "at": "q = (1/5, 0, −1/7)", "equivalent_wavevectors": 2, "frequency_cm-1": 20, "speed_km_per_s": 3.2, "lifetime_ps": 56, "percent_of_heat": 1.8}, {"branch": 3, "at": "q = (1/5, 0, 0)", "equivalent_wavevectors": 2, "frequency_cm-1": 22, "speed_km_per_s": 5.1, "lifetime_ps": 21, "percent_of_heat": 1.7}, {"branch": 2, "at": "q = (1/5, 1/15, 0)", "equivalent_wavevectors": 4, "frequency_cm-1": 31, "speed_km_per_s": 4.5, "lifetime_ps": 15, "percent_of_heat": 1.6}, {"branch": 2, "at": "q = (0, 1/15, 0)", "equivalent_wavevectors": 2, "frequency_cm-1": 29, "speed_km_per_s": 4.8, "lifetime_ps": 23, "percent_of_heat": 1.5}, {"branch": 2, "at": "q = (0, 1/15, 1/7)", "equivalent_wavevectors": 4, "frequency_cm-1": 34, "speed_km_per_s": 4.5, "lifetime_ps": 14, "percent_of_heat": 1.4}, {"branch": 3, "at": "q = (1/5, 1/15, 0)", "equivalent_wavevectors": 4, "frequency_cm-1": 53, "speed_km_per_s": 6.7, "lifetime_ps": 5.8, "percent_of_heat": 1.4}], "heat_capacity_weighted_anharmonic_linewidth_percent_of_frequency": 3.7, "cubic_forces_at_classical_thermal_displacements_percent_of_harmonic": 15, "four_phonon_percent_of_heat_carrying_phonons_scattering": 21, "tunnelling_percent_of_conductivity": 11}, "ground_state": {"method": "r²SCAN", "program": "dft", "energy_above_hull_meV_per_atom": 0, "magnetic_order": "none"}, "notes_on_the_results": {"notes": ["The direction of the lowest principal value lies 7° from the normal to b and c.", "The conductivity would be 31% higher without four-phonon scattering, and unchanged in the relaxation-time approximation.", "Our own correction for the longest sound waves, which phono3py's mesh samples poorly, gives 9% of the conductivity.", "Tunnelling isn't calculated again for the mean values without four-phonon scattering, with one isotope of each element and in grains, but is held at 0.44 W/(m K).", "By the fitted force constants, the lowest optical mode at Γ is 112 cm⁻¹, moving the atoms mostly along a, with 64% of its kinetic energy on O (41% on O2 and 14% on O1) and 36% on V; and the lowest mode of the waves that double the cell, at q = (0, 0, 1/2), is 42 cm⁻¹, moving the atoms mostly along a, with 49% of its kinetic energy on O (19% on O3 and 18% on O1), 36% on V and 15% on Ca.", "A separate calculation of its harmonic spectrum, by frozen waves, found no imaginary mode at its own wavevectors.", "The remaining notes are on the crystal's structure and ground state.", "Only estimates put some other structures of this formula higher, so one may still be lower. They rest partly on stored DFT results in the DFT code's r²SCAN and the DFT code's r²SCAN+rVV10, shifted by a fit to the scale of the DFT code's r²SCAN, and partly on a structure that a learned potential relaxed, and DFT didn't."]}, "run_times": {"this_property": ["Drawing of randomly displaced supercells: 1 s on 4 vCPUs (Intel Xeon).", "r²SCAN single point, 160 runs: from 7 s (27 atoms, 2×2×2 k-mesh) to 31 s (45 atoms, 2×2×2 k-mesh) on 4 vCPUs (AMD EPYC), summing to 49 min.", "r²SCAN single point, 2 runs (45 atoms, 12 k-points): 10 to 15 s each on 16 vCPUs (AMD EPYC).", "r²SCAN DFPT permittivity and Born charges with their ground state (9 atoms, 100 k-points, further k-points of its own for the field's response): 11 s on 16 vCPUs (AMD EPYC).", "phono3py and FourPhonon, phonon Boltzmann transport with three-phonon scattering and randomly sampled four-phonon processes, after a fit of force constants to given forces (9 atoms, 1,050 three-phonon q-points): 5.2 min on 16 vCPUs (AMD EPYC).", "Together these used 4.8 vCPU-hours."]}}